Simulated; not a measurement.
{"formula": "TiNi2Au", "space_group": "Pmmn", "property": "Mössbauer parameters", "of": {"nucleus": "197Au"}, "method": {"name": "r²SCAN", "program": "dft", "known_error": "Those of linear gold(I) were 11 to 38% too small, and those of square-planar gold(III) up to 1.9 mm/s off, most of all where the measured one is near zero."}, "notes": ["Spin–orbit coupling is left out, which can move the gradients at and beside Au. In our tests it moved some heavy elements' by next to nothing, and Bi's in Bi₂Se₃ by over half.", "The line was fitted to shifts from −1.47 to +2.45 mm/s, so one outside that range may be further off."], "values": {"sites": {"Au": {"isomer_shift_mm_per_s": null, "quadrupole_splitting_mm_per_s": 1.98, "Vzz_1e21_V_per_m2": 18.5, "asymmetry": 0.27, "Vzz_axis": "along b (towards a neighbouring Ti)"}}}, "structure": {"origin_choice": 2, "cell": {"a": 4.343, "b": 5.369, "c": 4.533}, "sites": [["Ti", "2a", 0.25, 0.25, 0.186], ["Ni", "4e", 0.25, 0.0019, 0.6677], ["Au", "2b", 0.25, 0.75, 0.1795]], "relaxed_in": "r²SCAN", "starting_structure": "a calculated one from the Alexandria database"}, "ground_state": {"method": "r²SCAN", "program": "dft", "energy_above_hull_meV_per_atom": 79, "magnetic_order": "none"}, "notes_on_the_results": {"notes": ["The parameters are for atoms at rest. Velocities are for the γ ray of 77.3 keV. The splitting has the sign of eQVzz, for the ground level's tabulated quadrupole moment Q of +547 mb (Stone, IAEA, INDC(NDS)-0833, 2021).", "At Au the isomer shift comes out as +4.69 mm/s.", "By Löwdin's projections in the DFT code, Au's d orbitals hold 9.56 electrons, and dxy + dx²−y² − (dxz + dyz)/2 − dz² is +0.03, with z along the axis of Vzz. These counts move charge from anions to cations, so they compare only between sites with like neighbours, and to about 0.03 electron. A positive imbalance makes Vzz more positive, but uneven p orbitals, which aren't counted, often outweigh it.", "The isomer shift is against a source in Pt, from the density at the nucleus by a straight line that is fitted to the measured shifts of 12 sites. It misses those by nearly a fifth of their range, so the shift isn't given as a value."]}, "run_times": {"this_property": ["r²SCAN single point with electric field gradients (8 atoms, 3,696 k-points): 63 s on 4 vCPUs (Intel Xeon).", "r²SCAN single point with electric field gradients on a coarser k-mesh as a check (8 atoms, 1,760 k-points): 2.1 min on 4 vCPUs (Intel Xeon).", "r²SCAN single point (8 atoms, 864 k-points): 42 s on 4 vCPUs (AMD EPYC).", "Together these used 15 vCPU-minutes."]}}